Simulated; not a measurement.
{"material": "amorphous Hf₇₅Ti₂₅ oxide", "family": "amorphous high-κ oxides", "design": {"base": "Hf", "second": "Ti", "second_percent": 25, "third": null, "third_percent": 0, "fourth": null, "fourth_percent": 0, "nitrogen": 0}, "nominal_atomic_percent": {"Hf": 25.0, "O": 66.67, "Ti": 8.33}, "method": "One cell of this glass, which learned potentials quenched from the melt and DFT then relaxed. One cell's values scatter about the glass's. Springs kept the hot anions from pairing. So fast a quench leaves more disorder than a real glass has, and the composition may really crystallise or unmix. VASP then calculated the cells in r²SCAN+rVV10 at one k-point, without spin. A cell counts as relaxed if no force is over 0.15 eV/Å. A learned potential proposes how the ions follow a strain or a field, and directions in which it slides are pinned. That can leave one cell's modulus a fifth too high. The moduli are Voigt's averages, an upper bound. Neighbours are counted within 1.32 times the cation's usual distance to its three nearest anions, and their means are over the cations. The mean bond length averages each kind of bond's median. The formation energy is from the elements' crystals and molecules, whose runs had their own cutoff and k-meshes, with no correction. The electrons' responses are plain r²SCAN's. The spectrum is of independent electrons on a finer mesh, with the empty bands raised by HSE06's shift. Tauc's line is fitted where α is 30,000 to 200,000 per cm, and no gap is given where it ends well below the cells' lowest transitions. The index is at 633 nm, from ε∞ in a finite field, with that spectrum's dispersion.", "check_against_measurements": {"summary": "Against measurements on dense films and bulk glasses of oxides and oxynitrides, this method's mean error, and its root-mean-square error in a change, were: density 1% low and 5% (45 cases); Young's modulus 18% low and 21% (29 cases); index 1% high and 3% (34 cases); dielectric constant κ 3% low and 37% (76 cases); Tauc gap 13% low and 23% (31 cases, and 1 with no value). Over amorphous materials of all sorts, they were 1% high and 2% for 50 bond lengths, and 1% high and 13% for 53 coordination numbers. No formation energy or thermal conductivity was compared.", "properties": {"density": {"bar": "met", "least_change_taken_as_resolved": "12%"}, "Young's modulus": {"bar": "missed, with an error in a change of 21% (23% among films), against a bar of 11% and 64% for predicting no change", "least_change_taken_as_resolved": "26%"}, "refractive index": {"bar": "missed, with an error in a change of 4.1% among films, against a bar of 3.5% and 19% for predicting no change", "least_change_taken_as_resolved": "7%"}, "dielectric constant κ": {"bar": "missed, with an error in a change of 37% (45% among films), against a bar of 15% and 90% for predicting no change", "least_change_taken_as_resolved": "57%"}, "Tauc gap": {"bar": "missed, with an error in a change of 23%, against a bar of 9% and 39% for predicting no change", "least_change_taken_as_resolved": "26%"}, "mean bond length": {"bar": "missed, with an error in a change of 2.7% among films, against a bar of 2% and 22% for predicting no change", "least_change_taken_as_resolved": "4%"}, "mean coordination number": {"bar": "missed, with an error in a change of 13% (15% among films), against a bar of 10% and 69% for predicting no change", "least_change_taken_as_resolved": "17%"}}}, "atoms_in_the_cell": {"Hf": 25, "O": 68, "Ti": 9}, "density_g_per_cm3": 8.187, "youngs_modulus_gpa": 138.481, "mean_coordination": 6.294, "mean_bond_length_angstrom": 2.072, "formation_energy_ev_per_atom": -3.593, "static_dielectric_constant": 20.547, "refractive_index": 2.188, "tauc_gap_ev": 4.006, "bulk_modulus_gpa": 121.585, "shear_modulus_gpa": 52.849, "electronic_dielectric_constant": 4.602, "hse06_gap_between_levels_at_gamma_ev": 3.581, "failures": [], "structure_from_the_learned_potential": {"cubic_cell_side_angstrom": 10.718, "positions_angstrom": {"Hf": [[0.984, 4.443, 7.008], [1.528, 7.46, 5.434], [9.737, 10.166, 7.964], [8.699, 10.317, 2.194], [5.185, 5.28, 1.048], [5.259, 7.381, 3.786], [3.044, 3.506, 10.02], [3.305, 10.244, 10.162], [3.797, 5.149, 5.759], [2.108, 1.418, 7.558], [3.635, 9.445, 6.34], [2.363, 5.201, 2.786], [8.511, 2.47, 6.067], [5.828, 3.283, 4.116], [10.515, 4.48, 0.14], [4.349, 6.495, 8.875], [6.929, 5.699, 6.219], [5.933, 8.849, 0.734], [5.52, 1.698, 1.143], [6.01, 10.592, 3.97], [1.458, 7.195, 8.915], [6.686, 8.947, 7.315], [2.816, 2.097, 4.31], [2.536, 9.55, 2.873], [9.25, 6.408, 7.878]], "O": [[9.08, 3.432, 9.945], [4.756, 3.258, 5.864], [7.474, 3.984, 5.209], [1.553, 3.295, 8.556], [3.307, 4.302, 1.205], [4.049, 6.384, 2.461], [6.816, 2.116, 10.356], [9.26, 4.06, 1.959], [6.261, 8.805, 2.702], [5.905, 3.511, 2.042], [1.223, 3.278, 3.294], [9.944, 3.68, 6.657], [0.922, 2.891, 0.465], [2.075, 9.344, 4.961], [5.802, 0.272, 7.789], [3.691, 3.931, 3.841], [3.547, 0.897, 5.939], [5.536, 10.548, 10.386], [2.61, 5.733, 9.828], [8.861, 6.374, 5.907], [10.712, 5.5, 9.116], [4.752, 1.501, 3.324], [0.748, 7.81, 0.081], [6.809, 7.552, 5.228], [1.747, 0.947, 9.561], [1.977, 2.939, 6.022], [10.253, 8.975, 1.915], [8.784, 9.062, 6.491], [10.049, 8.153, 8.765], [6.688, 1.571, 5.075], [6.927, 0.6, 2.156], [10.508, 7.976, 4.462], [2.06, 8.288, 7.224], [8.963, 6.72, 3.163], [9.46, 2.123, 4.315], [1.991, 0.673, 3.307], [10.015, 1.136, 1.794], [8.016, 9.137, 0.705], [4.868, 4.544, 9.819], [3.076, 8.28, 9.613], [6.687, 2.618, 7.885], [5.71, 9.753, 5.746], [3.931, 2.434, 8.327], [7.37, 7.184, 7.923], [5.396, 7.098, 10.592], [2.753, 5.655, 7.418], [9.248, 6.626, 0.58], [7.754, 9.809, 8.865], [0.389, 6.492, 6.943], [7.175, 4.981, 0.212], [0.486, 0.382, 7.103], [3.776, 1.767, 0.246], [7.921, 4.829, 7.991], [8.198, 9.762, 4.017], [4.864, 8.217, 7.711], [0.646, 5.598, 1.764], [3.259, 10.472, 8.089], [10.139, 10.413, 10.083], [1.753, 10.358, 0.94], [5.56, 5.416, 4.629], [6.553, 6.247, 2.338], [4.263, 9.419, 3.89], [3.753, 7.222, 5.263], [8.604, 1.107, 7.674], [1.833, 5.442, 4.909], [4.017, 9.414, 1.304], [1.763, 7.5, 3.065], [5.229, 5.553, 7.265]], "Ti": [[7.416, 3.834, 9.496], [10.28, 2.704, 2.853], [5.126, 1.95, 7.113], [0.64, 0.867, 0.268], [9.843, 8.461, 10.679], [10.674, 7.276, 2.512], [8.73, 8.039, 4.906], [7.046, 0.83, 8.929], [8.199, 5.687, 1.782]]}}, "structure_relaxed_by_dft": {"cubic_cell_side_angstrom": 10.665, "positions_angstrom": {"Hf": [[0.939, 4.452, 6.962], [1.51, 7.433, 5.412], [9.724, 10.114, 7.915], [8.7, 10.321, 2.241], [5.155, 5.249, 1.055], [5.218, 7.33, 3.803], [3.005, 3.482, 9.977], [3.314, 10.233, 10.09], [3.746, 5.097, 5.772], [2.098, 1.445, 7.495], [3.602, 9.39, 6.3], [2.347, 5.172, 2.772], [8.443, 2.414, 6.045], [5.808, 3.281, 4.095], [10.46, 4.464, 0.117], [4.326, 6.47, 8.856], [6.877, 5.651, 6.226], [5.934, 8.824, 0.75], [5.481, 1.68, 1.153], [5.969, 10.519, 3.941], [1.448, 7.157, 8.885], [6.661, 8.889, 7.248], [2.809, 2.095, 4.269], [2.511, 9.511, 2.835], [9.193, 6.433, 7.838]], "O": [[9.051, 3.369, 9.902], [4.739, 3.218, 5.833], [7.439, 3.955, 5.198], [1.545, 3.298, 8.488], [3.312, 4.242, 1.226], [4.023, 6.358, 2.46], [6.758, 2.105, 10.299], [9.217, 4.029, 1.952], [6.233, 8.723, 2.708], [5.896, 3.487, 2.03], [1.219, 3.274, 3.287], [9.9, 3.613, 6.578], [0.978, 2.915, 0.419], [2.044, 9.312, 4.911], [5.808, 0.241, 7.721], [3.684, 3.927, 3.828], [3.507, 0.892, 5.884], [5.543, 10.493, 10.284], [2.581, 5.675, 9.825], [8.8, 6.32, 5.856], [10.642, 5.463, 9.027], [4.721, 1.496, 3.295], [0.709, 7.719, 0.187], [6.747, 7.518, 5.257], [1.756, 0.968, 9.487], [2.037, 3.003, 5.99], [10.232, 9.002, 1.919], [8.781, 8.945, 6.489], [10.053, 8.126, 8.756], [6.657, 1.546, 5.042], [6.88, 0.548, 2.116], [10.464, 7.937, 4.409], [2.004, 8.301, 7.199], [8.929, 6.735, 3.094], [9.379, 2.031, 4.275], [1.958, 0.684, 3.261], [9.991, 1.178, 1.752], [8.018, 9.125, 0.749], [4.85, 4.528, 9.781], [3.034, 8.244, 9.588], [6.67, 2.598, 7.83], [5.655, 9.705, 5.712], [3.93, 2.43, 8.291], [7.288, 7.114, 7.907], [5.373, 7.079, 10.579], [2.691, 5.73, 7.416], [9.166, 6.599, 0.528], [7.745, 9.715, 8.834], [0.352, 6.491, 6.888], [7.152, 4.955, 0.212], [0.479, 0.429, 7.011], [3.75, 1.716, 0.233], [7.919, 4.792, 7.957], [8.14, 9.714, 4.03], [4.838, 8.172, 7.686], [0.619, 5.548, 1.76], [3.27, 10.454, 8.036], [10.111, 10.389, 10.007], [1.752, 10.289, 0.899], [5.506, 5.378, 4.648], [6.52, 6.169, 2.384], [4.227, 9.351, 3.867], [3.715, 7.191, 5.271], [8.558, 1.065, 7.637], [1.806, 5.422, 4.884], [4.049, 9.461, 1.309], [1.773, 7.46, 3.019], [5.164, 5.482, 7.258]], "Ti": [[7.39, 3.798, 9.447], [10.222, 2.696, 2.864], [5.107, 1.919, 7.073], [0.659, 0.882, 0.251], [9.764, 8.45, 10.64], [10.665, 7.264, 2.423], [8.695, 7.959, 4.853], [7.003, 0.775, 8.915], [8.145, 5.651, 1.77]]}}, "run_times": ["melt and quench on the learned potential PET-MAD-S 1.6, 3 runs (99 atoms): 8,098 to 8,302 s each on 4 vCPUs (AMD EPYC).", "r²SCAN+rVV10 relaxation in VASP, 6 runs (99 to 102 atoms): 374 to 1,012 s each on 16 vCPUs (AMD EPYC, Intel Xeon).", "r²SCAN response to a field in VASP, 4 runs (99 to 102 atoms): 956 to 1,934 s each on 16 vCPUs (AMD EPYC, Intel Xeon).", "r²SCAN+rVV10 force constants in VASP, 4 runs (99 to 102 atoms): 740 to 2,496 s each on 16 vCPUs (AMD EPYC, Intel Xeon).", "r²SCAN+rVV10 elastic constants in VASP, 6 runs (99 to 102 atoms): 1,173 to 2,904 s each on 16 vCPUs (AMD EPYC, Intel Xeon).", "HSE06 levels in VASP, 4 runs (99 to 102 atoms): 217 to 335 s each on 16 vCPUs (AMD EPYC).", "r²SCAN optical spectrum in VASP, 4 runs (99 to 102 atoms): 541 to 1,222 s each on 16 vCPUs (AMD EPYC, Intel Xeon).", "melt and quench on the learned potential PET-MAD-S 1.6 (with VASP's single points, to correct its pressure), 3 runs (99 to 102 atoms): 5,601 to 9,402 s each on 4 vCPUs (AMD EPYC, Intel Xeon)."]}